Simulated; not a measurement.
{"material": "amorphous SiO₂/largely crystalline HfO₂ with an oxide layer of 50% Mg and 50% W, at 3.6×10¹⁴ cations/cm²", "family": "thinner and thicker dipole layers between amorphous silica and largely crystalline hafnia", "design": {"dopant": "Mg", "codopant": "W", "share": 50, "cations": 4}, "added_cations_1e14_per_cm2": {"Mg": 1.81, "W": 1.81}, "method": "Learned potentials made this structure. NEP89 quenched the two films, and PET-MAD relaxed them, and then, with every mass set to 25 u, melted the middle of the stack at 5000 K, held it at 3200 K for 4.5 ps, cooled it to 1400 K in 9 ps and then to 100 K, and relaxed it. r²SCAN at 500 eV (PAW, Γ point, dipole correction) then relaxed it for up to 12 steps, towards 0.12 eV/Å. Atoms tagged 0 stayed where the potentials put them, and those tagged 2 moved as one body. The undoped stacks' and crystalline oxides' values were calculated beforehand in the DFT code, with the same PAW files. A threshold shift is the vacuum step of a blank, which is the same stack with a layer of HfO₂, less this stack's. The blank's layer has as many cations as this one. What HSE06 adds to the blank is taken from a blank with eight. No cell was tested for whether bonds still join the silica to the hafnia.", "check_against_measurements": "At this dose the method failed its check. With La, Al and Y, mean shifts from the blank were 0.165 V off, where predicting no shift gives 0.166, though the three came out in the measured order. From the stack with no layer, which wasn't the check's zero, they were 0.05 V off. The measured values were interpolated or scaled from other doses, and the other elements and quantities are unchecked at this one. Measured with Mg alone, in other stacks: −0.2 V (Ritzenthaler et al., ICICDT 2015) and −0.5 V (Sato et al., VLSI Symposium 2008), both at unknown doses. No measured shift was compared for W.", "limits": "There is no silicon channel, gate metal or fixed charge, and the layer was put at the interface by hand. The potentials have no explicit long-range electrostatics. PET-MAD's energies favour large dipoles more than r²SCAN's do, so it probably exaggerates differences between layers. The slab's free faces can set its gap. The melt's height is fixed by an assumed volume for each oxide, which the added thickness mostly repeats.", "note": "This is one small glass. Its step scatters from glass to glass by 0.6 to 1.2 V, depending on the layer, so only the mean of many is a prediction. A state's shares are as the DFT code divides it among the atoms, and another division would give other shares.", "zero_of_the_shifts": "The blank only adds HfO₂ to HfO₂, which should shift nothing, yet its vacuum step lies 0.21 ± 0.05 V from that of the stack with no layer, for an unknown cause. So the zero of these shifts is unsure by about that much, and those from the blank were mostly more negative than the measured ones.", "threshold_shift_of_all_cells_V": {"mean": -0.209, "standard_error": 0.069, "cells": 128, "mean_from_the_stack_with_no_layer": 0.004}, "r2SCAN": {"vacuum_step_hafnia_less_silica_eV": -1.567, "slab_gap_eV": 3.473, "highest_filled_state_shares": {"O": 0.95, "Si": 0.04, "Hf": 0.0, "W": 0.0, "Mg": 0.01}, "lowest_empty_state_shares": {"O": 0.38, "Si": 0.0, "Hf": 0.09, "W": 0.53, "Mg": 0.0}, "threshold_shift_V": 0.17, "largest_force_left_eV_per_angstrom": 0.103, "dopants": {"Mg": {"effective_coordination_number": 4.24, "oxygen_bond_angstrom": 1.988, "share_of_its_oxygens_on_Si": 0.5, "share_of_its_oxygens_on_Hf": 0.6}, "W": {"effective_coordination_number": 4.61, "oxygen_bond_angstrom": 1.841, "share_of_its_oxygens_on_Si": 0.3, "share_of_its_oxygens_on_Hf": 0.6}}, "Si_O_Si_bridges": 44, "oxygens_on_one_Si": 9, "O_O_bonds": 0}, "structure_from_the_learned_potentials": {"cell_angstrom": [10.5, 10.5, 28.0], "elements": "O Si Si Si O O O Si O O O Si Si O Si O Si Si Si O Si O O Si O O O Si Si O O O O O Si O O Si O O Si O O O O Si O O Si O O O O Si O Si O O O Si Si O O Si O O O O O O O O O O O O O O O Hf O O O Hf O O O Hf O O Hf O Hf O O O O Hf O O O Hf O O Hf O O Hf Hf Hf O O O Hf O Hf O O O O O Hf Hf Hf Hf O O O Hf Hf O O Hf O O O Hf Hf Hf O Hf O O O O O W O Mg Mg O O O O O W", "tags": "001111000001101110010001101001100011101001111100110101001111100011011110122121111112121212212111211222211221211221212212121221111222122211212221111111111111", "positions_angstrom": [[3.377, 3.662, 5.889], [4.443, 4.417, 6.873], [6.877, 6.24, 9.054], [6.59, 9.485, 15.385], [6.831, 7.081, 12.722], [0.061, 5.468, 11.409], [4.053, 10.207, 8.338], [3.452, 9.07, 7.335], [10.32, 10.194, 5.703], [0.429, 7.787, 6.986], [9.6, 4.135, 7.201], [3.427, 0.378, 12.121], [5.01, 0.498, 9.352], [0.727, 4.237, 5.246], [5.662, 6.752, 13.873], [5.432, 1.988, 8.839], [0.307, 7.076, 11.411], [1.226, 7.245, 8.335], [0.24, 4.218, 8.319], [4.52, 3.158, 14.772], [5.361, 7.169, 6.818], [0.87, 9.965, 8.158], [9.397, 2.346, 5.212], [7.841, 7.741, 11.671], [0.794, 1.243, 10.002], [4.699, 8.564, 6.431], [7.878, 10.27, 14.825], [9.644, 3.925, 5.614], [10.428, 0.563, 8.833], [1.373, 7.405, 12.617], [9.028, 0.089, 9.573], [4.219, 6.012, 6.75], [7.773, 5.666, 7.845], [6.551, 6.678, 5.826], [0.683, 1.408, 11.636], [7.587, 1.409, 11.582], [10.024, 3.697, 9.62], [0.819, 9.331, 6.658], [5.843, 5.48, 15.116], [2.749, 7.837, 8.173], [1.814, 3.294, 6.092], [7.648, 7.0, 10.231], [10.268, 0.321, 12.324], [5.593, 3.111, 11.03], [1.171, 4.358, 15.289], [5.48, 4.216, 14.025], [6.019, 4.172, 6.481], [0.948, 5.666, 8.431], [7.726, 0.07, 10.534], [6.457, 10.316, 9.577], [9.992, 1.498, 7.58], [9.415, 7.65, 11.993], [1.41, 1.772, 5.682], [5.296, 3.504, 9.446], [2.364, 9.515, 6.207], [7.235, 5.285, 6.336], [5.055, 5.361, 12.96], [2.218, 1.451, 12.164], [0.726, 7.632, 9.912], [9.852, 4.05, 11.179], [7.005, 2.978, 11.831], [4.112, 3.984, 8.398], [5.928, 7.349, 8.345], [10.37, 1.303, 5.998], [6.154, 4.88, 9.519], [0.145, 2.919, 11.975], [1.483, 3.366, 7.69], [7.644, 9.371, 11.624], [4.163, 0.445, 10.705], [8.242, 3.97, 11.452], [6.679, 3.267, 13.395], [8.346, 4.826, 5.219], [1.991, 9.154, 18.36], [3.45, 5.283, 20.97], [10.449, 0.032, 20.967], [8.704, 3.945, 19.08], [6.949, 7.81, 20.78], [9.736, 3.699, 16.81], [3.494, 1.187, 17.14], [3.528, 7.898, 18.715], [3.624, 6.712, 17.096], [1.494, 3.942, 18.357], [1.819, 7.022, 15.243], [10.45, 3.809, 22.356], [5.118, 9.098, 18.594], [8.698, 2.515, 22.727], [7.021, 6.599, 17.279], [1.7, 1.145, 21.25], [7.038, 1.326, 17.301], [5.199, 7.767, 22.736], [3.45, 3.807, 22.353], [8.675, 9.149, 18.88], [5.201, 1.144, 21.25], [10.379, 9.391, 17.037], [1.719, 6.667, 19.018], [6.972, 4.116, 17.148], [3.448, 2.556, 20.767], [8.65, 0.073, 17.442], [5.149, 3.912, 18.858], [1.703, 4.955, 22.787], [3.45, 0.029, 20.964], [8.7, 6.401, 21.267], [1.699, 2.515, 22.721], [1.617, 1.409, 18.998], [3.869, 1.331, 15.01], [8.7, 10.212, 22.784], [10.45, 5.285, 20.975], [6.911, 8.024, 18.661], [10.449, 9.064, 22.363], [1.898, 5.549, 16.99], [7.103, 9.255, 16.958], [5.2, 2.514, 22.722], [10.442, 2.56, 20.769], [8.605, 5.317, 17.611], [5.2, 4.954, 22.786], [10.466, 7.929, 18.558], [10.441, 7.811, 20.781], [8.697, 7.768, 22.742], [5.273, 10.456, 15.624], [6.948, 2.558, 20.768], [2.843, 9.451, 12.592], [8.699, 1.148, 21.253], [6.894, 2.751, 18.675], [5.202, 6.396, 21.264], [6.951, 3.807, 22.355], [8.813, 1.336, 19.101], [2.406, 9.62, 15.251], [5.152, 1.476, 19.164], [1.589, 0.08, 17.026], [3.45, 9.063, 22.359], [6.952, 5.283, 20.972], [1.701, 10.21, 22.781], [10.394, 2.744, 18.697], [5.199, 10.21, 22.782], [1.697, 7.768, 22.734], [8.702, 4.956, 22.788], [5.281, 5.321, 17.375], [3.416, 2.75, 18.564], [6.95, 9.062, 22.362], [10.386, 6.382, 17.201], [1.7, 6.397, 21.264], [6.951, 0.03, 20.967], [3.447, 7.808, 20.779], [8.75, 6.676, 19.156], [4.48, 0.834, 13.237], [4.076, 7.45, 13.85], [2.437, 8.146, 13.996], [3.52, 4.204, 17.032], [8.729, 0.642, 13.358], [5.333, 0.272, 17.619], [10.413, 1.41, 16.963], [6.174, 8.037, 14.85], [9.585, 2.377, 14.318], [5.241, 6.582, 19.13], [1.753, 1.671, 15.292], [0.278, 2.818, 15.501]]}, "structure_after_r2SCAN": {"cell_angstrom": [10.5, 10.5, 28.0], "elements": "O Si Si Si O O O Si O O O Si Si O Si O Si Si Si O Si O O Si O O O Si Si O O O O O Si O O Si O O Si O O O O Si O O Si O O O O Si O Si O O O Si Si O O Si O O O O O O O O O O O O O O O Hf O O O Hf O O O Hf O O Hf O Hf O O O O Hf O O O Hf O O Hf O O Hf Hf Hf O O O Hf O Hf O O O O O Hf Hf Hf Hf O O O Hf Hf O O Hf O O O Hf Hf Hf O Hf O O O O O W O Mg Mg O O O O O W", "tags": "001111000001101110010001101001100011101001111100110101001111100011011110122121111112121212212111211222211221211221212212121221111222122211212221111111111111", "positions_angstrom": [[3.377, 3.662, 5.889], [4.443, 4.417, 6.873], [6.891, 6.251, 9.047], [6.812, 9.364, 15.306], [6.932, 6.977, 12.635], [0.092, 5.469, 11.404], [4.053, 10.207, 8.338], [3.452, 9.07, 7.335], [10.32, 10.194, 5.703], [0.429, 7.787, 6.986], [9.6, 4.135, 7.201], [3.498, 0.353, 12.044], [5.049, 0.534, 9.282], [0.727, 4.237, 5.246], [5.789, 6.666, 13.799], [5.48, 2.011, 8.736], [0.366, 7.071, 11.403], [1.226, 7.245, 8.335], [0.24, 4.218, 8.319], [4.622, 3.06, 14.702], [5.361, 7.169, 6.818], [0.87, 9.965, 8.158], [9.397, 2.346, 5.212], [7.921, 7.715, 11.622], [0.817, 1.262, 9.972], [4.699, 8.564, 6.431], [8.123, 10.154, 14.787], [9.644, 3.925, 5.614], [10.428, 0.563, 8.833], [1.469, 7.362, 12.583], [9.056, 0.04, 9.563], [4.219, 6.012, 6.75], [7.773, 5.666, 7.845], [6.551, 6.678, 5.826], [0.757, 1.402, 11.604], [7.672, 1.375, 11.554], [10.032, 3.685, 9.616], [0.819, 9.331, 6.658], [5.974, 5.387, 15.054], [2.749, 7.837, 8.173], [1.814, 3.294, 6.092], [7.748, 7.001, 10.17], [10.348, 0.304, 12.277], [5.682, 3.06, 10.969], [1.392, 4.274, 15.198], [5.572, 4.133, 13.975], [6.019, 4.172, 6.481], [0.948, 5.666, 8.431], [7.751, 0.04, 10.511], [6.486, 10.348, 9.539], [9.992, 1.498, 7.58], [9.484, 7.667, 11.991], [1.41, 1.772, 5.682], [5.334, 3.506, 9.407], [2.364, 9.515, 6.207], [7.235, 5.285, 6.336], [5.142, 5.275, 12.914], [2.289, 1.422, 12.141], [0.749, 7.638, 9.908], [9.911, 4.04, 11.174], [7.079, 2.933, 11.787], [4.112, 3.984, 8.398], [5.928, 7.349, 8.345], [10.37, 1.303, 5.998], [6.147, 4.907, 9.528], [0.241, 2.922, 11.952], [1.483, 3.366, 7.69], [7.646, 9.327, 11.578], [4.201, 0.547, 10.629], [8.305, 3.947, 11.454], [6.772, 3.182, 13.359], [8.346, 4.826, 5.219], [2.237, 9.018, 18.269], [3.715, 5.136, 20.862], [10.714, -0.115, 20.859], [8.956, 3.828, 18.994], [7.214, 7.663, 20.672], [9.989, 3.592, 16.746], [3.752, 1.076, 17.061], [3.791, 7.778, 18.611], [3.884, 6.612, 16.986], [1.749, 3.793, 18.256], [2.065, 6.972, 15.173], [10.715, 3.662, 22.248], [5.372, 8.977, 18.508], [8.963, 2.368, 22.619], [7.284, 6.488, 17.174], [1.964, 0.999, 21.141], [7.29, 1.213, 17.183], [5.464, 7.621, 22.627], [3.715, 3.661, 22.244], [8.933, 9.018, 18.757], [5.466, 0.998, 21.142], [10.644, 9.285, 16.944], [1.991, 6.523, 18.905], [7.231, 4.002, 17.05], [3.713, 2.41, 20.658], [8.894, -0.054, 17.311], [5.414, 3.78, 18.756], [1.968, 4.808, 22.678], [3.714, -0.117, 20.856], [8.964, 6.254, 21.159], [1.964, 2.368, 22.612], [1.861, 1.255, 18.886], [4.062, 1.194, 14.932], [8.965, 10.065, 22.675], [10.715, 5.138, 20.866], [7.169, 7.899, 18.56], [10.713, 8.918, 22.254], [2.163, 5.449, 16.904], [7.324, 9.136, 16.875], [5.464, 2.367, 22.614], [10.707, 2.413, 20.66], [8.862, 5.204, 17.519], [5.465, 4.807, 22.677], [10.725, 7.813, 18.449], [10.705, 7.665, 20.673], [8.962, 7.622, 22.634], [5.514, 10.355, 15.517], [7.213, 2.411, 20.659], [2.935, 9.4, 12.463], [8.964, 1.001, 21.144], [7.158, 2.623, 18.565], [5.467, 6.25, 21.155], [7.216, 3.66, 22.247], [9.066, 1.201, 18.986], [2.651, 9.569, 15.153], [5.422, 1.343, 19.061], [1.826, -0.006, 16.988], [3.714, 8.916, 22.251], [7.216, 5.136, 20.864], [1.966, 10.063, 22.672], [10.634, 2.623, 18.606], [5.463, 10.063, 22.673], [1.962, 7.622, 22.626], [8.966, 4.809, 22.679], [5.538, 5.205, 17.279], [3.682, 2.635, 18.472], [7.215, 8.916, 22.253], [10.644, 6.272, 17.108], [1.965, 6.251, 21.156], [7.215, -0.117, 20.859], [3.712, 7.661, 20.67], [9.007, 6.551, 19.057], [4.603, 0.735, 13.14], [4.257, 7.442, 13.709], [2.607, 8.105, 13.903], [3.769, 4.103, 16.963], [8.852, 0.664, 13.344], [5.58, 0.15, 17.519], [10.647, 1.308, 16.866], [6.368, 7.922, 14.787], [9.773, 2.312, 14.273], [5.495, 6.452, 19.026], [1.971, 1.581, 15.235], [0.509, 2.734, 15.422]]}, "run_times": ["melt and quench of 2 cells with the learned potential PET-MAD, 64 runs (156 atoms): 2,168 to 6,032 s each on 4 vCPUs (AMD EPYC, Intel Xeon).", "r²SCAN relaxation, 128 runs (156 atoms): 76 to 901 s each on 16 vCPUs (AMD EPYC, Intel Xeon).", "HSE06 single point, 4 runs (156 atoms): 387 to 695 s each on 16 vCPUs (AMD EPYC)."]}